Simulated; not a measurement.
{"property": "capture of carriers at a defect's level", "host": "α-quartz SiO₂", "formula": "SiO2", "space_group": "P3_221", "defect": "Al on a site of Si next to C on a site of Si", "symbol": "Al_Si–C_Si", "level": "(0/-1)", "series": ["Capture at the levels of Al_Si–C_Si in α-quartz SiO₂", "Capture at the (0/-1) level of Al_Si in α-quartz SiO₂, alone and with a neighbouring defect", "Capture at the (0/-1) level of C_Si in α-quartz SiO₂, alone and with a neighbouring defect"], "method": "Every value is calculated by DFT, and not measured, in our plane-wave PAW DFT code. Each is under its method's name: the screened hybrid HSE06; DD-r²SCAN, which is r²SCAN with a share of 1/ε∞ = 0.417 of unscreened exact exchange; the middle-range hybrid HISS; or plain r²SCAN, whose gap is too narrow. The cell has 144 sites, on r²SCAN's lattice, with one mean-value k-point and smooth cutoffs centred on 510 eV (HSE06 and HISS) and 540 eV (DD-r²SCAN and r²SCAN). Each charge's start came from a search of many sites, shapes and spins in r²SCAN and HSE06, on an earlier build. HSE06 relaxed those starts. To find two states that a downhill path joins, one charge's structure is then given the other charge and relaxed. Each method relaxed both states at those spins, and followed each along the line through the minima, with closed shells kept unpolarised. Lower electronic states were searched for at both minima's structures, and not at the other points. The points take a looser SCF tolerance than the default, which moved a test's energy by under 0.2 meV. Where the carrier leaves its orbital on the defect, the difference of the two curves is extended as a straight line. Levels have Kumagai and Oba's correction (Phys. Rev. B 89, 195205), and count from that method's own band edges. The ions beyond the cell are added, as a second vibration that a point charge displaces, to the relaxation energies, Huang–Rhys factors, light, barriers and cross-sections. Cross-sections follow Alkauskas, Yan and Van de Walle (Phys. Rev. B 90, 075202), on each method's anharmonic curves. All take HSE06's electron–phonon coupling with the bands within 26 meV of the edge, uncorrected for the cell's charge, and a point charge's Sommerfeld factor at HSE06's harmonic mean mass. That analysis is by our own code. There is no spin–orbit coupling, dispersion term, vibrational entropy or narrowing of the gap by vibrations.", "lab_check": {"result": "This kind missed most of the marks that were set before it was compared with measurements. Only its levels passed. The figures are HSE06's, mostly for Si, Ge and GaN, and no gate oxide or silicon nitride was checked.", "levels": "Passed in HSE06 and DD-r²SCAN, and missed in the other two. 55 of 57 were found, and missed by 0.13 eV on average (10% of the gap), and by up to 0.67. DD-r²SCAN's missed by 0.13, HISS's by 0.18 and r²SCAN's by 0.28. Differences within a host missed by 0.14 eV, which is 90% of their mean size, though those over 0.2 eV had the right sign in 93% of pairs. The only three in oxides (Ga₂O₃ and ZnO) were all about 0.4 eV too shallow (34 to 71% of their depth). HSE06's gaps of GaN and AlN are 8% too narrow, and the other hybrids' 5 to 16% too wide. Oxides' gaps may be further off.", "relaxation_energies": "Missed. 20 were too large by 0.17 eV on average (53% of the measured mean), as an offset and not a factor, and the other hybrids' were larger still. In GaN about 0.07 eV of that comes from how the measured ones are defined. Changes within a host were good to 28%, and those over 0.1 eV had the right sign in 96% of pairs. Ten phonon energies were 37% too low, largely as they leave out the ions beyond the cell.", "light": "Missed. All 16 energies were too low, by 0.45 eV on average (17%; DD-r²SCAN's missed by 12% and HISS's by 11%) and by up to 1.3 in ZnO, though changes over 0.2 eV within a host all had the right sign. Ten widths in GaN were within 11% on average, but their order was unreliable.", "cross_sections": "Missed badly. 30 of 44 got a value. The 16 that release under three times their relaxation energy were off by a median factor of 10, and by up to 10⁵. The other 14 were off by a median factor of about 6,000, and by up to 10¹⁰ or more, nearly all too low, as were all 7 at attractive centres.", "barriers": "Missed. The cross-sections' own had a value for only 11, which missed by 0.02 eV on average, or as much as their size. Of the 16 classical barriers on the curves, 8 were under 0.1 eV, and the rest were 0.12 to 2.3 eV. So a high barrier or a small cross-section here doesn't show that the real capture is slow."}, "known_error": "A random sample, of 69 levels of 25 defects, was repeated in HSE06 in a cell about twice as large, at one k-point. In gaps over 2 eV the levels moved by 0.3% of the gap on average, the relaxation energies by 1.5% of their mean and the barriers by 5% of theirs. In narrower gaps those were 1.3%, 7% and 27%, the last mostly in a few cases. Cross-sections typically moved under twofold, but at worst by over 10⁵ (in Ge). By the later, fuller set of those repeats, about one in nine distances between the minima, and one in seven Huang–Rhys factors, moved by 10% or more. Searching 26 crossings in all coordinates changed their barriers by about 20% of their mean, and lowered 5 by over 0.1 eV. In a small cell, VASP's HSE06 repeated 172 sums of the two relaxation energies to 0.3% of their mean in the wider gaps, and to 0.5% in the narrower. In one more it ended in another electronic state, and was 55% higher. A barrier that rests on an extended curve is rough. Searching 61 defects again, with three times the random moves, found a lower state at 7 of their 183 stable charges (4%).", "definitions": "Q is the mass-weighted distance along the straight line from the higher charge's minimum (x = 0) to the lower's (x = 1). A charge's relaxation energy is its energy at the other's structure above its own minimum. Its phonon energy is from the cell's curvature along Q about that minimum, and its Huang–Rhys factor counts the phonons in its relaxation. A barrier on the curves is the least classical energy at which the two states meet, with the carrier at its band's edge. Tunnelling or a crossing off the line can make a real activation energy far lower, and a repulsive centre's field adds to it. Marcus's is (released − λ)²/4λ, for the mean relaxation energy λ, where the two are within twofold. A capture is inverted if it releases more than the final charge's relaxation energy. Light's energies are vertical ones, between the level and that band's edge. They're given where they lie in the gap and both charges keep the carrier on the defect, and don't show that it glows. A width is at half height, for a Gaussian. It takes one vibration along the line for all those in the cell, and so is narrower than they would give wherever soft and stiff ones both take part. A cross-section is for direct capture by many phonons alone, into one final structure, and is the coefficient over √(3kT/m), with the density-of-states mass. It leaves out capture through excited or hydrogen-like states, other vibrations, Auger capture and light, so a real one can be far larger. The carrier is taken to be in its band, though many oxides trap holes by themselves. A host's atom between the sites, with an empty site beside it, has sometimes just swung aside by about 1 Å, with its bonds whole. A small v is a vacancy.", "notes_with_values_in_HSE06_unless_they_name_another_method": ["Some of these results are doubtful; see the notes after them."], "band_gap_eV": {"HSE06": 7.82, "DD-r²SCAN": 10.58, "HISS": 8.97, "r²SCAN": 6.61}, "level_above_valence_band_eV": {"HSE06": 2.04, "DD-r²SCAN": 3.93, "HISS": 2.69, "r²SCAN": 1.27}, "distance_between_the_minima_u½Å": {"HSE06": 5.91, "DD-r²SCAN": 6.15, "HISS": 5.99, "r²SCAN": 5.83}, "longest_move_of_an_atom_Å": {"HSE06": 0.68, "DD-r²SCAN": 0.7, "HISS": 0.69, "r²SCAN": 0.68}, "part_of_each_relaxation_energy_from_ions_beyond_the_cell_eV": 0.33, "states": [{"charge": 0, "net_spin_μB": 1, "structure_in_HSE06": "One Al lies on a 4-fold site of Si, with 4 O at 1.71 to 1.85 Å. One C lies 0.77 Å from a 4-fold site of Si, with 3 O at 1.23 to 1.30 Å. Those two atoms are 3.02 Å apart.", "relaxation_is_a_rough_one_from_an_extended_curve_in": "r²SCAN", "relaxation_energy_eV": {"HSE06": 1.42, "DD-r²SCAN": 2.22, "HISS": 1.95, "r²SCAN": 1.03}, "phonon_energy_meV": {"HSE06": 29, "DD-r²SCAN": 30, "HISS": 30, "r²SCAN": 29}, "Huang_Rhys_factor": {"HSE06": 40.0, "DD-r²SCAN": 66.0, "HISS": 57.0, "r²SCAN": 27.0}}, {"charge": -1, "net_spin_μB": 0, "structure_in_HSE06": "One Al lies on a 4-fold site of Si, with 4 O at 1.73 to 1.76 Å. One C lies on a 4-fold site of Si, with 4 O at 1.32 to 1.41 Å. Those two atoms are 2.90 Å apart.", "relaxation_energy_eV": {"HSE06": 2.54, "DD-r²SCAN": 2.67, "HISS": 2.71, "r²SCAN": 2.33}, "phonon_energy_meV": {"HSE06": 68, "DD-r²SCAN": 70, "HISS": 71, "r²SCAN": 64}, "Huang_Rhys_factor": {"HSE06": 35.0, "DD-r²SCAN": 36.0, "HISS": 36.0, "r²SCAN": 34.0}}], "electron_capture": {"reaction": "Al_Si–C_Si(0) + e⁻ → Al_Si–C_Si(-1)", "centre": "neutral", "energy_released_eV": {"HSE06": 5.78, "DD-r²SCAN": 6.65, "HISS": 6.28, "r²SCAN": 5.34}, "barrier_on_the_curves_eV": {"HSE06": "not found, as the level stops moving", "DD-r²SCAN": "not found, as the level stops moving", "HISS": "not found, as the level stops moving", "r²SCAN": "over 2.5"}, "Marcus's_barrier_eV": {"HSE06": 1.82, "DD-r²SCAN": 1.81, "HISS": 1.67}, "emitted_light_eV": {"HSE06": 3.23, "DD-r²SCAN": 3.98, "HISS": 3.57, "r²SCAN": 3.0}, "its_width_at_0_K_eV": {"HSE06": 0.54, "DD-r²SCAN": 0.53, "HISS": 0.54, "r²SCAN": 0.53}, "absorbed_light_that_frees_the_carrier_eV": {"HSE06": 7.2, "DD-r²SCAN": 8.87, "HISS": 8.23}, "direct_multiphonon_cross_section_at_300_K_cm²": {"r²SCAN": "under 1e-24"}, "in_HSE06": {"coupling_eV_per_u½Å": 0.0045, "coupling_taken_at": "Al_Si–C_Si(0)", "Sommerfeld_factor_at_300_K": 1.0}}, "hole_capture": {"reaction": "Al_Si–C_Si(-1) + h⁺ → Al_Si–C_Si(0)", "centre": "attractive", "energy_released_eV": {"HSE06": 2.04, "DD-r²SCAN": 3.93, "HISS": 2.69, "r²SCAN": 1.27}, "barrier_rests_on_an_extended_curve_in": "HSE06, DD-r²SCAN, HISS and r²SCAN", "barrier_on_the_curves_eV": {"HSE06": 0.04, "HISS": 0.01, "r²SCAN": 0.04}, "Marcus's_barrier_eV": {"HSE06": 0.0, "DD-r²SCAN": 0.23, "HISS": 0.01}, "emitted_light_eV": {"HSE06": 0.62, "DD-r²SCAN": 1.71, "HISS": 0.74}, "absorbed_light_that_frees_the_carrier_eV": {"HSE06": 4.59, "DD-r²SCAN": 6.6, "HISS": 5.41, "r²SCAN": 3.61}, "doubts_on_the_cross_section": "The coupling along the line is very weak, as it is where symmetry forbids it, so other vibrations, or a band just past the edge, may carry the capture. A value over 1.0e-14 cm² passes what s-wave scattering allows at 300 K, so it only shows that the capture is very fast.", "direct_multiphonon_cross_section_at_300_K_cm²": {"HSE06": 3.8e-14, "DD-r²SCAN": 3.7e-16, "HISS": 7.4e-14, "r²SCAN": 2.4e-14}, "its_range_among_the_hybrids_in_decades": 2.3, "in_HSE06": {"coupling_eV_per_u½Å": 0.003, "coupling_taken_at": "Al_Si–C_Si(0)", "Sommerfeld_factor_at_300_K": 63.0, "coefficient_at_300_K_cm³_per_s": 2.2e-07, "cross_section_cm²": {"150 K": 7.5e-14, "450 K": 2.6e-14}, "its_activation_energy_near_300_K_eV": -0.02}}, "agreement_between_methods": {"the_level_lies": {"in the gap's lower half": "HSE06, DD-r²SCAN, HISS and r²SCAN"}, "the_electron's_capture_is": {"inverted": "HSE06, DD-r²SCAN, HISS and r²SCAN"}, "the_hole's_capture_is": {"inverted": "HSE06, DD-r²SCAN, HISS and r²SCAN"}, "range_of_λ_among_the_hybrids_as_percent_of_its_mean": 21}, "atoms_in_HSE06": {"orbital_that_takes_the_carrier": "By Löwdin's projections at x = 0.5 and one k-point, which can make like atoms differ, it has 83% on O7 (mostly p), and 1% on the half of the atoms that is furthest from the defect.", "bonds_and_near_distances_that_change_most_Å_from_0_to_-1": ["O7–C1 2.525 → 1.404", "O2–C1 1.296 → 1.414", "O3–C1 1.299 → 1.408", "O1–C1 1.233 → 1.317", "O1–Al1 1.845 → 1.765", "Si1–O2 1.685 → 1.618"], "columns": "atom | place at x = 0, in Å from the defect's middle | move to x = 1, in Å | moments at x = 0 and 1, in μB | Bader charges likewise", "nearest_atoms": ["Al1 | 0.50 -1.22 0.73 | -0.06 0.07 -0.07 | 0.00 0.00 | 2.60 2.60", "C1 | -0.50 1.22 -0.73 | -0.42 -0.45 -0.30 | 0.00 0.00 | 2.48 2.32", "O1 | -0.16 0.39 0.11 | -0.01 -0.04 -0.15 | 0.01 0.00 | -1.38 -1.42", "O2 | 0.13 1.34 -1.86 | -0.26 -0.11 -0.26 | 0.00 0.00 | -1.41 -1.42", "O3 | -1.49 2.03 -0.53 | -0.28 -0.21 -0.10 | 0.00 0.00 | -1.42 -1.42", "O4 | -0.58 -1.72 1.96 | 0.01 0.00 -0.01 | 0.00 0.00 | -1.68 -1.68", "O5 | 2.05 -0.95 1.41 | -0.05 0.06 -0.01 | 0.00 0.00 | -1.68 -1.68", "O6 | 0.53 -2.32 -0.58 | 0.01 -0.05 0.02 | 0.00 0.00 | -1.67 -1.68", "O7 | -2.06 -0.50 -1.74 | 0.29 0.27 0.19 | 0.87 0.00 | -0.87 -1.43", "Si1 | 0.49 2.73 -2.74 | -0.10 -0.10 0.00 | 0.00 0.00 | 3.35 3.34", "Si2 | -1.99 -1.68 -2.91 | 0.08 0.34 0.19 | 0.04 0.00 | 3.33 3.35", "O8 | -2.98 -1.09 -4.02 | -0.02 0.22 0.19 | 0.04 0.00 | -1.65 -1.68"]}, "curves_in_HSE06": {"columns": "x | Q in u½Å | the cell's energy in eV above its own minimum, of Al_Si–C_Si(0) | of Al_Si–C_Si(-1). Brackets mark a point that the curve leaves out, as one charge's electrons are changing their state there or before it, and a dash one that wasn't obtained.", "points": ["-0.81 | -4.76 | 2.593 | 5.933", "-0.59 | -3.51 | 1.402 | 4.537", "-0.40 | -2.33 | 0.608 | 3.501", "-0.20 | -1.20 | 0.156 | 2.763", "0.00 | 0.00 | 0.000 | 2.211", "0.17 | 0.98 | 0.097 | 1.864", "0.33 | 1.97 | 0.366 | 1.539", "0.50 | 2.95 | 0.753 | 1.176", "0.67 | 3.94 | 1.163 | 0.742", "0.83 | 4.92 | (1.293) | 0.275", "1.00 | 5.91 | (1.090) | 0.000", "1.13 | 6.69 | (1.414) | 0.389", "1.16 | 6.86 | (1.620) | 0.613", "1.23 | 7.24 | (2.409) | 1.450", "1.28 | 7.57 | (3.583) | 2.675"]}, "host_crystal": {"primitive_cell_Å": ["4.9192 0.0000 0.0000", "-2.4596 4.2602 0.0000", "0.0000 0.0000 5.4160"], "supercell_matrix": [[-2, 1, 0], [-2, -3, 0], [2, 1, 2]], "nearest_image_Å": 13, "means_over_directions_in_r²SCAN": {"optical_permittivity": 2.4, "static_permittivity": 4.5, "mean_longitudinal_optical_phonon_meV": 124}, "masses_of_one_band_and_valley_in_HSE06": {"electron": {"density_of_states": 0.49, "harmonic_mean": 0.49}, "hole": {"density_of_states": 4.2, "harmonic_mean": 3.0}}}, "notes_on_the_results": {"notes_with_values_in_HSE06_unless_they_name_another_method": ["In HSE06, DD-r²SCAN and HISS the level stops moving along the line before it reaches the conduction band. An excited state, which an extended curve may follow, or other motions could still take it there, so this doesn't show that electrons are captured slowly.", "In HSE06, DD-r²SCAN and HISS the carrier changes its orbital on the defect between the minima. The curves keep to one orbital, so barriers beyond that change are less sure.", "In HSE06, DD-r²SCAN and HISS an atom moves by over 0.6 Å, so one straight vibration describes the change only roughly.", "In r²SCAN a curve has a hump between the minima, so the straight line is a poor path, and its barriers, phonon energies and cross-sections may be far off.", "A level that involves a strongly relaxed state can depend on the cell. "]}, "run_times": ["HSE06 relaxation and search for lower electronic states in our DFT code, 3 runs (144 atoms): 19 to 24 s each on one H100.", "HSE06 in our DFT code: both charges' relaxations, the points of both curves, and the searches for lower electronic states (144 atoms): 160 s on one H100.", "HSE06 relaxation of the perfect supercell, and band edges in the primitive cell, in our DFT code (144 atoms): 15 s on one H200.", "HSE06 electron–phonon couplings with the band edges in our DFT code (144 atoms): 89 s on one H100.", "DD-r²SCAN in our DFT code: both charges' relaxations, the points of both curves, and the searches for lower electronic states (144 atoms): 245 s on one H100.", "DD-r²SCAN relaxation of the perfect supercell, and band edges in the primitive cell, in our DFT code (144 atoms): 14 s on one H200.", "HISS in our DFT code: both charges' relaxations, the points of both curves, and the searches for lower electronic states (144 atoms): 239 s on one H100.", "HISS relaxation of the perfect supercell, and band edges in the primitive cell, in our DFT code (144 atoms): 24 s on one H200.", "r²SCAN in our DFT code: both charges' relaxations, the points of both curves, and the searches for lower electronic states (144 atoms): 735 s on 32 vCPUs (AMD EPYC 9755).", "r²SCAN relaxation of the perfect supercell, and band edges in the primitive cell, in our DFT code (144 atoms): 10 s on 32 vCPUs (AMD EPYC)."]}